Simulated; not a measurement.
{"formula": "RbSr(CO3)F", "space_group": "P-6m2", "property": "dielectric response", "method": {"name": "r²SCAN perturbation theory, at 0 K", "program": "dft", "known_error": "In our tests against measurements, in r²SCAN, electronic permittivities of main-group and closed-shell compounds were typically 4% too high (65 crystals), and static ones under 20 were 4% off (85, mostly measured at room temperature)."}, "notes": ["The indices and the reflectance, at normal incidence, hold well below the gap and above the vibrations, and the polarisability is by Clausius and Mossotti's relation. A single permittivity is a mean over directions, and the single index and the reflectance follow from the mean electronic permittivity. The principal indices are listed lowest first, and the birefringence is their spread.", "Tensors have x along a and y in the plane of a and b, and a Born tensor is that of the atom at its site's listed position, with a row for each direction of the field.", "The listed frequencies are harmonic, at Γ and transverse, with each degenerate set given once. Stability away from Γ wasn't calculated.", "The static permittivity is for a cell that keeps its shape, so it leaves out any part from a piezoelectric strain.", "The remaining notes are on the crystal's structure and ground state.", "The gap in r²SCAN is typically 20 to 30% too narrow, by our tests."], "values": {"static_permittivity": 6.89, "electronic_permittivity": 2.31, "ionic_permittivity": 4.58, "refractive_index": 1.52, "principal_refractive_indices": [1.45, 1.554, 1.554], "birefringence": 0.104, "reflectance_below_the_gap": 0.043, "electronic_polarisability_Å3_per_formula_unit": 8.44, "static_permittivity_tensor": [[7.65, 0, 0], [0, 7.65, 0], [0, 0, 5.36]], "electronic_permittivity_tensor": [[2.42, 0, 0], [0, 2.42, 0], [0, 0, 2.1]], "born_charges_e": [{"site": "Rb", "mean": 1.24, "tensor": [[1.17, 0, 0], [0, 1.17, 0], [0, 0, 1.37]]}, {"site": "Sr", "mean": 2.41, "tensor": [[2.44, 0, 0], [0, 2.44, 0], [0, 0, 2.34]]}, {"site": "C", "mean": 2.01, "tensor": [[2.96, 0, 0], [0, 2.96, 0], [0, 0, 0.11]]}, {"site": "O", "mean": -1.48, "tensor": [[-2.08, 0.37, 0], [0.37, -1.65, 0], [0, 0, -0.7]]}, {"site": "F", "mean": -1.22, "tensor": [[-0.97, 0, 0], [0, -0.97, 0], [0, 0, -1.71]]}], "infrared_active_frequencies_cm-1": [90, 111, 118, 136, 191, 331, 704, 860, 1445], "permittivity_that_each_adds": [1.05, 0.12, 0.72, 0.7, 1.54, 0.26, 0.02, 0.01, 0.17], "other_optical_frequencies_cm-1": [129, 198, 1073], "highest_polar_longitudinal_frequency_cm-1": 1521}, "structure": {"cell": {"a": 5.291, "c": 4.794}, "sites": [["Rb", "1a", 0, 0, 0], ["Sr", "1d", "1/3", "2/3", 0.5], ["C", "1f", "2/3", "1/3", 0.5], ["O", "3k", 0.8073, 0.1927, 0.5], ["F", "1c", "1/3", "2/3", 0]], "relaxed_in": "r²SCAN", "starting_structure": "a measured one from the Crystallography Open Database"}, "ground_state": {"method": "r²SCAN", "program": "dft", "energy_above_hull_meV_per_atom": 0, "magnetic_order": "none"}, "notes_on_the_results": {"notes": ["Of the 4.58 that the ions add to the mean permittivity, 1.54 comes from the vibration at 191 cm⁻¹ (kinetic energy 50% O, 38% Sr and 12% C), 1.05 from that at 90 cm⁻¹ (64% Rb, 16% Sr and 12% F) and 0.72 from that at 118 cm⁻¹ (81% F and 11% Sr). The polar vibrations' mean frequency, weighted by what each adds and taken over inverse squares, is 130 cm⁻¹.", "The lowest optical vibration's kinetic energy is 64% Rb, 16% Sr and 12% F, and the highest one's 74% C and 26% O."]}, "run_times": {"this_property": ["r²SCAN DFPT Γ-point phonons, permittivity and Born charges with their ground state (7 atoms, 5×5×5 k-mesh, further k-points of its own for the field's response): 26 s on 4 vCPUs (AMD EPYC)."]}}